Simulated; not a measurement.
{"film": "amorphous InGaZnO₄ (cooled at 270 K/ps)", "defect": "an oxygen vacancy", "method": "Plane-wave PAW DFT in VASP 6.6.1, with the potentials In_d, Ga_d_GW, Zn, O and H, at 450 eV, in a periodic amorphous cell of about 72 metal atoms, made self-consistent at the one k-point (¼, ¼, ¼). Each run begins with a rough one in PBEsol, which in a charged cell gives a BRMIX warning, as it starts from neutral atoms. Every run is a single point at a structure that r²SCAN relaxed in our DFT code, in a cell that a learned potential had quenched. A defect's structure is a minimum from a search about one site. It needn't be the lowest there, nor its charge the stable one. The cell has one defect for about 100 O, and a uniform background cancels any charge. Its O are matched to the perfect film's by the least movement, which also names any vacant site, and a distance from the defect is from the nearest of that site and its H. r²SCAN and LAK are meta-GGAs, and HSE06 is a screened hybrid. A shift is a core electron's binding energy, as XPS sees it, less its element's mean in the perfect cell. An initial-state shift has no hole, and is that of the depth of r²SCAN's 1s level, for the metals too. A shift with the hole comes from the cost in total energy of taking an electron from one atom's O 1s, In 3d, Ga 2p or Zn 2p shell and out of the cell, while the valence electrons relax, without spin, and the atoms and the other core electrons are held. That cost less the 1s level's depth is set against its mean over eight O, or two atoms of that metal, drawn at random from the perfect cell, and the difference is added to the initial-state shift. A defect's cell is aligned with the perfect one on the levels of the half of the atoms that lie furthest from the defect. The atoms described are any hydroxyl's O, the nearest metal to any H on metal and, where electrons are trapped, the nearby metal or pair of metals whose spheres gain most s electrons in r²SCAN. Beside an H, those must also match the metals that hold the electrons in our DFT code. If that leaves no O or no metal, the most changed one is added, which is that within 4 Å whose 1s level the defect moves most, up or down. In, Ga and Zn count as bonded to O within 2.65, 2.35 and 2.5 Å, and to H within 2.45, 2.2 and 2.25, and H to O within 1.3.", "film's_making": "The film is modelled by 8 cubic, periodic and stoichiometric cells of 168 atoms, with no surface and no hydrogen of their own. A learned potential cooled each from a melt, at 270 K/ps from 1,900 to 700 K, at no pressure. r²SCAN relaxed the cells to zero pressure, though a cube keeps a shear stress of about 1 GPa, and aged them: it put a vacancy (neutral, and +2) or a proton at each O, or a hydride beside each metal atom, relaxed, undid that and relaxed again, and kept any form that was over 0.04 eV lower with no O–O or metal–metal bond. A wider search can still find lower ones. A sputtered or ALD film isn't made so, and its structure may differ.", "known_errors": "An initial-state shift can have the wrong sign beside a defect: in our first 450 or so defects, r²SCAN's hole added 0.4 to 1.0 eV at a hydroxyl, and took 0.3 to 1.0 eV from a metal with trapped electrons, 0.2 ± 0.1 from a hydride's metal and 0.1 ± 0.2 from an O beside a vacancy. Beside a charged defect that was alone, with no free carriers, the shifts would be roughly 0.2 eV higher for each positive charge and lower for each negative one, which can be 100% of them, and that isn't added. The few drawn atoms leave the zero of the shifts with a hole unsure by about 0.04 eV, or 8% of a shift of 0.5 eV. In five defects' cells, a cutoff of 600 eV or four k-points moved r²SCAN's shifts by at most 0.01 eV, or 2% of their mean size. Between gases, such shifts were within about 5% of those of PySCF with all electrons, though each metal had only two or three gases. No larger cell was tried, and no second code has repeated a film.", "lab_check": "Against hydroxyls' measured O 1s shifts in eight crystalline hydroxides and oxyhydroxides, r²SCAN's were 14% (0.16 eV) off on average, mostly too small, which passes our bar of 25%. LAK's and HSE06's were 12% off. In amorphous InGaZnO₄, ZnGa₂O₄ and ZnAl₂O₄, seven separations of O 1s from a metal's line, less the same in that metal's own oxide, were 92% (0.23 eV) off in r²SCAN, which misses that bar, though the sources themselves scatter by 0.1 to 0.3 eV. The shifts of metal–metal bonds in GaSe and InSe had the right sign and were 33% too small, but are too few for a test. No shift at a vacancy or a hydride was checked.", "series": "XPS shifts: oxygen vacancies in amorphous InGaZnO₄ (cooled at 270 K/ps)", "cell": {"name": "cell 7, site 73", "atoms_with_no_defect": "In24 Ga24 Zn24 O96", "side_Å": 12.9, "film's_density_g/cm³": 5.75}, "charge": "0", "metals_about_the_vacant_site_in_the_perfect_film": "In2Ga", "atoms_within_4_Å_of_the_defect_or_described_below,_by_their_numbers_in_this_cell,_xyz_in_Å": "the vacant site: 0.00 0.00 0.00; In 10: -0.51 -0.76 1.48; In 2: -1.19 1.66 -0.29; Ga 34: 0.30 -0.62 -2.25; O 148: 1.94 -0.05 -1.71; O 100: -1.03 0.67 -2.34; O 73: -0.87 -1.99 -1.75; O 82: 0.76 2.69 -1.10; O 157: 2.61 -0.71 1.39; Ga 25: 2.86 -1.01 -0.39; O 164: -2.25 -1.88 1.19; O 87: -3.07 0.66 -0.51; O 133: -0.46 2.90 1.23; Ga 37: 1.41 2.97 0.74; O 108: -0.94 0.25 3.30; O 109: 2.99 1.98 0.20; O 117: 2.22 -2.73 -0.81; O 88: 0.62 -2.38 2.65; In 17: -2.88 -0.69 -2.13; In 3: -1.86 -3.25 -0.31; In 16: 2.64 2.10 -1.95; Zn 63: 3.22 1.04 2.08", "about_this_form": ["This form is a minimum in r²SCAN, but not in HSE06. Relaxing it in HSE06 in our DFT code led to another structure, with a move of 0.6 Å. All values here, HSE06's included, are at r²SCAN's structure.", "In r²SCAN this form's highest filled level lies 0.3 to 0.7 eV under the conduction edge. "], "atoms": [{"line": "O 1s of atom 148", "is": "the most changed O within 4 Å", "neighbours_(and_how_many_O_each_metal_has)": "Ga at 1.82 Å (4 O), Ga at 1.88 Å (4 O), In at 2.28 Å (6 O)", "from_the_defect_Å": 2.59, "in_the_perfect_film": "Ga at 1.86 Å (4 O), Ga at 1.88 Å (5 O), In at 2.22 Å (6 O)", "moved_from_there_Å": 0.18, "initial-state_shift_in_r²SCAN_eV": 0.6, "of_which_the_change_from_the_perfect_film_eV": 0.47, "shift_with_the_hole_eV": {"r²SCAN": 0.68, "LAK": 0.71, "HSE06": 0.7}}, {"line": "In 3d of atom 10", "is": "a metal with a share of the trapped electrons", "neighbours": "O at 2.08, 2.13 and 2.29 Å; nearest metal In at 3.08 Å", "from_the_defect_Å": 1.74, "in_the_perfect_film": "O at 2.03, 2.04, 2.08 and 2.12 Å; nearest metal Ga at 3.22 Å", "moved_from_there_Å": 0.35, "s_electrons_gained_in_r²SCAN": 0.17, "initial-state_shift_in_r²SCAN_eV": -0.03, "of_which_the_change_from_the_perfect_film_eV": -0.08, "shift_with_the_hole_eV": {"r²SCAN": -0.65, "LAK": -0.66, "HSE06": -0.72}}, {"line": "In 3d of atom 2", "is": "a metal with a share of the trapped electrons", "neighbours": "O at 2.10, 2.14, 2.27, 2.28 and 2.35 Å; nearest metal Ga at 3.02 Å", "from_the_defect_Å": 2.06, "in_the_perfect_film": "O at 2.08, 2.13, 2.15, 2.23, 2.28 and 2.36 Å; nearest metal Ga at 2.97 Å", "moved_from_there_Å": 0.14, "s_electrons_gained_in_r²SCAN": 0.05, "initial-state_shift_in_r²SCAN_eV": 0.28, "of_which_the_change_from_the_perfect_film_eV": 0.47, "shift_with_the_hole_eV": {"r²SCAN": -0.21, "LAK": -0.23, "HSE06": -0.28}}], "other_atoms_within_4_Å": {"columns": "the atom (and its neighbours), its distance from the defect in Å, its initial-state shift in r²SCAN, and the change in that from the perfect film, in eV", "rows": ["Ga 34 (4 O, was 5 O) 2.36 0.52 0.45", "O 100 (In2Ga2) 2.64 0.73 0.44", "O 73 (In2Ga2) 2.79 0.31 0.31", "O 82 (In2GaZn) 3.01 -0.22 0.10", "O 157 (Ga2Zn) 3.04 0.04 -0.03", "Ga 25 (4 O) 3.06 0.20 0.04", "O 164 (In2Zn) 3.16 -0.76 -0.25", "O 87 (In2Ga) 3.18 -0.06 0.05", "O 133 (In2Ga) 3.19 -0.26 -0.04", "Ga 37 (5 O) 3.37 0.10 -0.02", "O 108 (In2Ga) 3.44 0.07 -0.39", "O 109 (InGaZn2) 3.59 -0.26 0.01", "O 117 (Ga2Zn) 3.61 0.63 0.06", "O 88 (In2Ga) 3.62 0.09 -0.39", "In 17 (6 O) 3.65 0.49 0.16", "In 3 (6 O) 3.75 -0.36 0.09", "In 16 (6 O) 3.89 -0.13 0.10", "Zn 63 (5 O) 3.97 0.37 -0.04"]}, "initial-state_shifts_in_r²SCAN_of_the_cell's_95_O": {"mean_change_from_the_perfect_film_of_the_12_within_4_Å_eV": 0.03, "greatest_eV": {"here": 0.73, "at_the_same_sites_in_the_perfect_film": 0.7}, "number_over_+0.8_eV": {"here": 0, "at_the_same_sites_in_the_perfect_film": 0}}, "mean_seconds_for_one_hole_on_16_vCPUs,_with_the_last_two_starting_from_r²SCAN's_orbitals": {"the start in PBEsol": 352, "r²SCAN": 569, "LAK": 693, "HSE06": 3444}, "run_times": ["r²SCAN ground state, with core levels and field gradients, in VASP, 2 runs (167 to 168 atoms): 576 to 680 s each on 16 vCPUs (AMD EPYC, Intel Xeon).", "single points with a core hole in r²SCAN, then LAK, then HSE06, in VASP, 3 runs (167 atoms): 4,557 to 5,877 s each on 16 vCPUs (AMD EPYC, Intel Xeon).", "LAK ground state, with core levels and field gradients, in VASP (167 atoms): 881 s on 16 vCPUs (Intel Xeon).", "HSE06 ground state, with core levels and field gradients, in VASP (167 atoms): 3,507 s on 16 vCPUs (AMD EPYC)."]}